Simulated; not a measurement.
{"formula": "HoRh", "space_group": "Pm-3m", "property": "relaxed structure and ground state", "method": {"name": "PBE0", "program": "our DFT code", "in_general": "The crystal is relaxed with density functional theory in our DFT code, a plane-wave PAW code, using PBE0, a hybrid functional with a quarter of exact exchange, with spin. DFT starts from a learned potential's guess (PET-MAD or PET-OMat) where that lies near the starting structure, and from the starting structure too where the guess goes far. A few collinear magnetic orders are tried wherever a moment survives, and the relaxation keeps the starting symmetry unless such an order lowers it. All this is at 0 K, for perfectly ordered crystals, without zero-point energy, spin–orbit coupling, a Hubbard U or long-range dispersion forces. Here r²SCAN relaxes each crystal first and searches its magnetic orders. PBE0 then relaxes it again on a coarser k-mesh, and its energy is corrected to the usual mesh by the change that r²SCAN shows between the two. In HSE06, where we tested it, that leaves an error of about 2 meV per atom in an insulator, and up to 20 in a metal. Where both functionals give a crystal no moments and a gap of over 0.15 eV, and r²SCAN shows that the coarser mesh displaces its structure, that is corrected in the same way.", "caveats": ["Holding 4f in the core can leave false steps in formation energy against La and Lu, which keep it in the valence. We haven't measured them in PBE0. A frozen 4f shell overstates the lanthanides' contraction. In our r²SCAN tests against measured cells, insulators' volumes were typically 2% too large with Pr or Nd and 1 to 2% too small with Dy to Tm, against 0.5% too large with Y, La or Lu.", "Our PAW files hold the 4f electrons of Ho in the core, as those of a trivalent ion, so its 4f moments and levels are left out unless a method treats that shell by name."]}, "notes": ["Ho is calculated as trivalent, with its 4f electrons held in the core, so their moment and levels are left out. Its PAW file is pslibrary's, regenerated by Quantum ESPRESSO 7.5's atomic code with an added f projector that was set by agreement with VASP.", "Holding 4f in the core can leave false steps in formation energy against La and Lu, which keep it in the valence. We haven't measured them in PBE0. A frozen 4f shell overstates the lanthanides' contraction. In our r²SCAN tests against measured cells, insulators' volumes were typically 2% too large with Pr or Nd and 1 to 2% too small with Dy to Tm, against 0.5% too large with Y, La or Lu.", "PBE0 began from r²SCAN's result, and ran on a coarser k-mesh. Its energy is corrected to the usual mesh by the change that r²SCAN shows between the two, which in a metal leaves it uncertain by 5 to 20 meV per atom."], "values": {"volume_Å3_per_atom": 19.36, "density_g_per_cm3": 11.48, "band_gap_eV": 0.0, "magnetic_order_without_4f_moments": "none"}, "structure": {"cell": {"a": 3.383}, "sites": [["Ho", "1a", 0, 0, 0], ["Rh", "1b", 0.5, 0.5, 0.5]], "relaxed_in": "PBE0", "starting_structure": "a measured one from the Crystallography Open Database", "before_relaxation": {"space_group": "Pm-3m", "cell": {"a": 3.377}, "sites": [["Ho", "1a", 0, 0, 0], ["Rh", "1b", 0.5, 0.5, 0.5]]}}, "measured": ["Measured at an unlisted temperature: a = 3.377 Å (Chamard-Bois et al., Solid State Communications 10, 685, 1972; COD 1523385). The relaxed volume is 0.5% larger."], "notes_on_the_results": {"notes": ["Relaxed HoRh: space group Pm-3m, 2 atoms in the primitive cell, 19.36 Å³ per atom, 11.48 g/cm³", "Neighbours: Ho has 8 Rh at 2.93 Å and 6 Ho at 3.38 Å. Rh has 8 Ho at 2.93 Å and 6 Rh at 3.38 Å.", "Formation energy: −1.123 eV per atom, from hcp Ho (space group P6_3/mmc, with weak ferrimagnetic 5d moments in PBE0) and fcc Rh (space group Fm-3m).", "Magnetism: no moments. Ho's 4f moment is left out, since its 4f electrons are held in the core. No lower state with moments came from a search in r²SCAN, or from a start with high spins in PBE0.", "r²SCAN had relaxed the crystal to 19.31 Å³ per atom.", "Band gap (PBE0): none, so it is a metal."]}, "run_times": {"this_calculation": ["Our DFT code, r²SCAN single point, 6 runs (2 atoms): from 1 s (1,372 k-points, light settings) to 7 s (1,372 k-points, spin-polarised, light settings) on 4 vCPUs, summing to 23 s.", "Our DFT code, r²SCAN relaxation, 3 runs (2 atoms): from 10 s (5,488 k-points, 4 steps) to 40 s (2,916 k-points, spin-polarised, 5 steps) on 4 vCPUs, summing to 74 s.", "Our DFT code, PBE0 single point, 3 runs (2 atoms, 1,024 k-points): from 57 s to 76 s (spin-polarised) on 16 vCPUs, summing to 3.4 min.", "Our DFT code, PBE0 relaxation (2 atoms, 1,024 k-points, 4 steps): 2.0 min on 16 vCPUs (AMD EPYC).", "Together these used 93 vCPU-minutes."]}}